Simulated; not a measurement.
{"formula": "Rb2CuVS4", "space_group": "Fddd", "property": "Seebeck coefficient against doping and temperature", "of": {"carriers": "holes"}, "method": {"name": "Boltzmann equation at a constant relaxation time, on r²SCAN's bands with spin–orbit coupling and without rVV10", "program": "The DFT code and BoltzTraP2 26.3.1", "known_error": "In our only tests with gaps over 1 eV in r²SCAN, on three oxides and TiCoSb, whose gaps reach 2.2 eV, it fell short of all 14 measured coefficients, typically by a third. Our checks add no k-points between the lines that a note describes, so a value can occasionally be off by several times what they show, above all where many bands cross near an edge, as in a supercell."}, "notes": ["Each mass is that of one parabolic band with as many holes and the same conductivity or Seebeck coefficient. Those are of the holes alone, and count the undoped crystal's own among them.", "While one sign of carrier conducts, the coefficient depends on how the relaxation time changes with energy, and not on its length. The second set of values has scattering in proportion to the density of states, which in doped crystals missed measurements by more, nearly always falling short, and sometimes had the wrong sign.", "Doping only moves the Fermi level in the static crystal's bands, which is crude at 10²¹ per cm³. Phonon drag and polarons are left out, and whether the crystal can be so doped or so heated isn't calculated.", "The remaining notes are on the crystal's structure and ground state.", "r²SCAN+rVV10 puts Cu's and Ag's filled d levels too high, so such a compound's gap is typically 0.6 to 1.1 eV too narrow, and can close."], "caution": "Some of these results are doubtful; see the notes after them.", "structure": {"origin_choice": 2, "cell": {"a": 5.405, "b": 13.221, "c": 23.186}, "sites": [["Rb", "16g", 0.125, 0.125, 0.4462], ["Cu", "8a", 0.125, 0.125, 0.125], ["V", "8b", 0.125, 0.125, 0.625], ["S", "32h", 0.1073, 0.2801, 0.9286]], "relaxed_in": "r²SCAN+rVV10", "starting_structure": "a measured one from the Crystallography Open Database"}, "values": {"net_doping_per_cm3": [1e+18, 1e+19, 1e+20, 1e+21], "seebeck_coefficient_microvolt_per_K": {"300 K": [704, 506, 309, 119], "600 K": [769, 570, 372, 177], "900 K": [785, 604, 406, 208]}, "seebeck_coefficient_with_scattering_by_density_of_states_microvolt_per_K": {"300 K": [685, 487, 292, 117], "600 K": [753, 554, 356, 160], "900 K": [771, 589, 391, 194]}, "seebeck_coefficient_by_axis_microvolt_per_K": {"a": {"300 K": [714, 516, 319, 126], "600 K": [776, 578, 379, 182], "900 K": [795, 609, 411, 212]}, "b": {"300 K": [658, 460, 260, 61], "600 K": [715, 516, 318, 124], "900 K": [691, 550, 352, 154]}, "c": {"300 K": [679, 481, 285, 110], "600 K": [759, 561, 363, 172], "900 K": [717, 596, 399, 202]}}, "conductivity_over_relaxation_time_1e18_per_ohm_m_s": {"300 K": [0.012, 0.12, 1.2, 11], "600 K": [0.011, 0.11, 1.0, 10], "900 K": [0.0097, 0.095, 0.94, 9.0]}, "conductivity_over_relaxation_time_by_axis_1e18_per_ohm_m_s": {"a": {"300 K": [0.029, 0.29, 2.9, 29], "600 K": [0.028, 0.28, 2.8, 27], "900 K": [0.026, 0.26, 2.6, 25]}, "b": {"300 K": [0.006, 0.06, 0.57, 3.6], "600 K": [0.0035, 0.035, 0.34, 2.6], "900 K": [0.0025, 0.024, 0.24, 2.0]}, "c": {"300 K": [0.00049, 0.0048, 0.047, 0.37], "600 K": [0.00038, 0.0038, 0.037, 0.34], "900 K": [0.00034, 0.0032, 0.032, 0.3]}}, "undoped_seebeck_coefficient_microvolt_per_K": {"900 K": 322}, "undoped_seebeck_coefficient_with_scattering_by_density_of_states_microvolt_per_K": {"900 K": 331}, "undoped_seebeck_coefficient_by_axis_microvolt_per_K": {"a": {"900 K": 473}, "b": {"900 K": -302}, "c": {"900 K": null}}, "undoped_conductivity_over_relaxation_time_1e18_per_ohm_m_s": {"900 K": 0.0019}, "undoped_conductivity_over_relaxation_time_by_axis_1e18_per_ohm_m_s": {"a": {"900 K": 0.0045}, "b": {"900 K": 0.00091}, "c": {"900 K": null}}, "undoped_carriers_of_each_sign_per_cm3": {"900 K": 1.3e+17}, "fermi_level_below_the_valence_band_top_eV": {"300 K": [-0.15, -0.09, -0.03, 0.05], "600 K": [-0.35, -0.24, -0.11, 0.03], "900 K": [-0.57, -0.39, -0.21, -0.02]}, "conductivity_mass_in_electron_masses": {"300 K": [2.4, 2.4, 2.4, 2.6], "600 K": [2.7, 2.7, 2.7, 2.8], "900 K": [3.0, 3.0, 3.0, 3.1]}, "seebeck_mass_in_electron_masses": {"300 K": [5.1, 5.1, 5.1, 4.4], "600 K": [4.2, 4.2, 4.2, 3.9], "900 K": [3.7, 3.6, 3.6, 3.4]}, "highest_power_factor_over_relaxation_time_1e10_W_per_m_K2_s": {"300 K": 17, "600 K": 31, "900 K": 39}, "doping_at_that_power_factor_per_cm3": {"300 K": 5e+20, "600 K": 1e+21, "900 K": 1e+21}, "seebeck_coefficient_at_that_power_factor_microvolt_per_K": {"300 K": 171, "600 K": 177, "900 K": 208}, "gap_of_these_bands_eV": 1.46}, "ground_state": {"method": "r²SCAN+rVV10", "program": "dft", "energy_above_hull_meV_per_atom": 0, "magnetic_order": "none"}, "notes_on_the_results": {"notes": ["The undoped crystal's own electrons and holes change the coefficient by 10 μV/K or more up to 10¹⁸ per cm³ at 900 K, and the second set's often at heavier doping and lower temperature too. Those values hang on the gap, and on giving electrons and holes the same relaxation time. r²SCAN usually makes a gap too narrow.", "The bands have a gap of 1.46 eV, against a gap of 1.46 eV without spin–orbit coupling.", "Within 0.3 eV of their top, the valence bands have maxima at a point near k = (0.5, 0, 0) (2 valleys), at a point near k = (0.53, 0, 1) (2 valleys, 0.02 eV lower), at the zone-boundary point k = (0.5, 0.5, 0.5) (2 valleys, 0.13 eV lower) and at the zone-boundary point k = (0.5, 0.5, 0.5) (2 valleys, 0.17 eV lower). Here k is in the reciprocal axes of the conventional cell. Valleys with a barrier of under 15 meV between them count as one. Where two bands cross, the interpolation can make the crossing look like a valley.", "The sums count the calculated bands' states within 1.2 eV of the band edges, with BoltzTraP2's limit on the Fermi function's argument (fd._FD_XMAX) set to 60. For the second set, our script finds the mean squared velocity at each energy in bins of 0.005 meV, on up to eight randomly shifted k-meshes.", "BoltzTraP2 interpolated the bands from 230 k-points that symmetry leaves distinct, and misses further points near the edges by about 1 meV. The crystal's lattice planes lie up to 11.6 Å apart, so each k-point near a band edge was put on a line of 16 across the zone, at right angles to those planes. As a check, the sums were repeated with lines of half as many, and with a Fourier series that is smoother from one line to the next, each time with other random shifts. That changes the given tables of Seebeck coefficients and conductivities by 5% or less, with a coefficient's size taken as at least 86 μV/K and at most 500. Any that it changes by over 5%, or doesn't give, is null, as is an axis's coefficient wherever its conductivity is. So is any mass or power factor that rests on one, or itself changes by over 10%, or whose best doping isn't settled.", "The undoped values hang on the gap, and the coefficient above all on the assumption that electrons and holes have the same relaxation time. At 300 and 600 K so few carriers cross the gap that they aren't given.", "The values without an axis are for grains of all orientations side by side. It can conduct under 5% as well along c as it does at best, so the coefficient there is of little use, and a few carriers of the other sign can set it.", "The highest power factor is sought among the dopings of 10¹⁷ to 10²¹ per cm³ that give the coefficient the carriers' own sign, and leave the Fermi level within 0.5 eV of the gap. At 600 and 900 K it is still rising at one of those limits."]}, "run_times": {"this_property": ["r²SCAN single point (16 atoms, 20 k-points): 7 s on 4 vCPUs (AMD EPYC).", "r²SCAN single point (16 atoms, 160 k-points): 9 s on 16 vCPUs (AMD EPYC).", "r²SCAN single point with band energies (16 atoms, 20 k-points, bands at 44 k-points): 10 s on 16 vCPUs (AMD EPYC).", "r²SCAN single point with band energies, 3 runs (16 atoms, 20 k-points): from 7 s (bands at 7 k-points) to 11 s (bands at 29 k-points) on 4 vCPUs (AMD EPYC), summing to 25 s.", "r²SCAN+SOC single point with band energies, 2 runs (16 atoms, 20 k-points): 63 s (bands at 37 k-points) and 97 s (bands at 90 k-points) on 16 vCPUs (Intel Xeon).", "r²SCAN+SOC single point with band energies (16 atoms, 20 k-points, bands at 149 k-points): 2.6 min on 16 vCPUs (Intel Xeon).", "BoltzTraP2, band interpolation and Boltzmann transport, 3 runs (16 atoms, 16 bands): from 15 s (122 irreducible k-points) to 19 s (230 irreducible k-points) on 4 vCPUs (AMD EPYC), summing to 52 s.", "BoltzTraP2, band interpolation and search for valleys (16 atoms, 16 bands, 87 irreducible k-points): 2 s on 4 vCPUs (AMD EPYC).", "Together these used 96 vCPU-minutes."]}}